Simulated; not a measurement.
{"series": "Reduction of V(V) with n × chloride, at a net charge of +1, to V(IV), with no proton", "what_changes": "the number of ligands, n", "about": "These values are gathered from the members' own records, and the series may have further members that aren't given here. A pair of members is compared in the methods that have both. The methods disagree on it if two put it in opposite orders, each by more than any stated margin, and it's otherwise too close to tell if one is within that margin. Signs are counted likewise. A percentage is null where the mean size is within the margin. Agreement between methods doesn't show that they're right.", "quantities": [{"quantity": "standard potential against the hydrogen electrode, in V, with 12 outer waters", "methods_and_checks": ["Single points in def2-TZVPD and SMD water, with any CCSD(T) in a local approximation (DLPNO) and near its basis limit, on B3LYP-D4's structures and vibrations of the lowest forms that a learned potential proposed, at 25 °C. Any CCSD(T) has ωB97M-V's outer waters. All methods share their arrangements, which scatter by about 6 kJ/mol a solute, so small differences between members may be chance. Against 76 potentials that were measured, or follow from measured constants, ωB97M-V's values with 12 outer waters were 0.20 V off on average (34% of their mean size), with a mean error of +0.12. The other methods' average misses were: PBE0-D3(BJ) 0.19, r²SCAN-D4 0.31, CCSD(T) 0.08 (on 12). Between like-charged cases that differ only in the ion or the ligand, the 104 changes were off by 35% of their measured mean size, and 96% of the 83 of 0.2 V or more had the right sign. Within one oxidation state, the 46 changes were off by 14% of their measured mean size, and 100% of the 35 of 0.2 V or more had the right sign. The check of ωB97M-V, whose marks were 0.3 V, 50% and 85%, was passed."], "members": [{"member": "n = 1", "note": "[VOCl(OH)(H₂O)₃]⁺ + e⁻ ⇌ [VOCl(OH)(H₂O)₂] + H₂O.", "ωB97M-V": 1.41, "PBE0-D3(BJ)": 1.42, "r²SCAN-D4": 0.76}, {"member": "n = 2", "note": "[VOCl₂(H₂O)₃]⁺ + e⁻ ⇌ [VOCl₂(H₂O)₃].", "ωB97M-V": 1.85, "PBE0-D3(BJ)": 1.68, "r²SCAN-D4": 1.07}], "agreement": {"margin": 0.05, "all methods": {"on_each_member's_sign": {"agree": 2, "disagree": 0}, "on_each_pair's_order": {"agree": 1, "disagree": 0}}, "PBE0-D3(BJ) against ωB97M-V": {"on_each_member's_sign": {"agree": 2, "disagree": 0}, "on_each_pair's_order": {"agree": 1, "disagree": 0}, "mean_difference": -0.08, "mean_absolute_difference_as_percent_of_the_mean_size": 5.5, "mean_absolute_difference_in_changes_between_members_as_percent_of_their_mean_size": 40.9}, "r²SCAN-D4 against ωB97M-V": {"on_each_member's_sign": {"agree": 2, "disagree": 0}, "on_each_pair's_order": {"agree": 1, "disagree": 0}, "mean_difference": -0.715, "mean_absolute_difference_as_percent_of_the_mean_size": 43.9, "mean_absolute_difference_in_changes_between_members_as_percent_of_their_mean_size": 29.5}}}, {"quantity": "standard potential against the hydrogen electrode, in V, with no outer waters", "methods_and_checks": ["Single points in def2-TZVPD and SMD water, with any CCSD(T) in a local approximation (DLPNO) and near its basis limit, on B3LYP-D4's structures and vibrations of the lowest forms that a learned potential proposed, at 25 °C. Each species' form was chosen by ωB97M-V, allowing for outer waters, and so needn't be its lowest without them, or in another method. Against 76 potentials that were measured, or follow from measured constants, ωB97M-V's values with no outer waters were 0.47 V off on average (83% of their mean size), with a mean error of +0.43. The other methods' average misses were: PBE0-D3(BJ) 0.36, r²SCAN-D4 0.27, LC-ωPBE-D3(BJ) 0.44, CCSD(T) 0.29 (on 12). Between like-charged cases that differ only in the ion or the ligand, the 104 changes were off by 29% of their measured mean size, and 99% of the 83 of 0.2 V or more had the right sign. Within one oxidation state, the 46 changes were off by 18% of their measured mean size, and 100% of the 35 of 0.2 V or more had the right sign. The check of ωB97M-V, whose marks were 0.3 V, 50% and 85%, was missed."], "members": [{"member": "n = 1", "note": "[VOCl(OH)(H₂O)₃]⁺ + e⁻ ⇌ [VOCl(OH)(H₂O)₂] + H₂O.", "ωB97M-V": 1.66, "PBE0-D3(BJ)": 1.39, "r²SCAN-D4": 0.83, "LC-ωPBE-D3(BJ)": 1.54}, {"member": "n = 2", "note": "[VOCl₂(H₂O)₃]⁺ + e⁻ ⇌ [VOCl₂(H₂O)₃].", "ωB97M-V": 2.33, "PBE0-D3(BJ)": 1.96, "r²SCAN-D4": 1.43, "LC-ωPBE-D3(BJ)": 2.22}], "agreement": {"margin": 0.05, "all methods": {"on_each_member's_sign": {"agree": 2, "disagree": 0}, "on_each_pair's_order": {"agree": 1, "disagree": 0}}, "PBE0-D3(BJ) against ωB97M-V": {"on_each_member's_sign": {"agree": 2, "disagree": 0}, "on_each_pair's_order": {"agree": 1, "disagree": 0}, "mean_difference": -0.32, "mean_absolute_difference_as_percent_of_the_mean_size": 16.0, "mean_absolute_difference_in_changes_between_members_as_percent_of_their_mean_size": 14.9}, "r²SCAN-D4 against ωB97M-V": {"on_each_member's_sign": {"agree": 2, "disagree": 0}, "on_each_pair's_order": {"agree": 1, "disagree": 0}, "mean_difference": -0.865, "mean_absolute_difference_as_percent_of_the_mean_size": 43.4, "mean_absolute_difference_in_changes_between_members_as_percent_of_their_mean_size": 10.4}, "LC-ωPBE-D3(BJ) against ωB97M-V": {"on_each_member's_sign": {"agree": 2, "disagree": 0}, "on_each_pair's_order": {"agree": 1, "disagree": 0}, "mean_difference": -0.115, "mean_absolute_difference_as_percent_of_the_mean_size": 5.8, "mean_absolute_difference_in_changes_between_members_as_percent_of_their_mean_size": 1.5}}}]}